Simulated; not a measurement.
{"title": "Oxidant's insertion, on hydroxylated β-Ga₂O₃(010), with 5.8 terminal OH and 5.8 bridging OH per nm²: first GaEt₃ binds at O–H and loses Et as C₂H₆; and in this step O₃ enters the grafted atom's bond to Et", "sort": "oxidant's insertion", "process": "Steps of this sort occur in a co-reactant's half-cycle of atomic layer deposition. These molecules and this surface are one of many combinations that were calculated for comparison, and need not be a working process.", "equation": "O–GaEt₂* + O₃ → O–GaEt(OOOEt)*", "notation": "A star marks what is bound to the surface. The atoms before a grafted atom count the surface's hydrogens that its ligands have taken, and it may be bonded to more. Et is ethyl.", "surface": "hydroxylated β-Ga₂O₃(010), with 5.8 terminal OH and 5.8 bridging OH per nm², carrying the product of O–H* + GaEt₃ → O–GaEt₂* + C₂H₆. Its Ga atom is bonded to one O and one OH of the face's own", "molecules": ["GaEt₃, triethylgallium (TEGa)", "O₃, ozone"], "series": [{"series": "on several surfaces: first GaEt₃ binds at X–H and loses Et as C₂H₆; and in this step O₃ enters the grafted atom's bond to Et", "what_changes": "the surface", "here": "hydroxylated β-Ga₂O₃(010), with 5.8 terminal OH and 5.8 bridging OH per nm²"}, {"series": "on hydroxylated β-Ga₂O₃(010), with 5.8 terminal OH and 5.8 bridging OH per nm²: first GaL₃ binds at O–H and loses L as HL; and in this step O₃ enters the grafted atom's bond to L", "what_changes": "the ligand L", "here": "Et"}], "method": {"slab": "The slab was cut from the bulk crystal, with 6 planes, of which the lowest 2 are held. Water was split on it, at places that were sought with the learned potential PET-MAD and ranked in r²SCAN+rVV10. Its back has the same ending, which is held too. The cell has r²SCAN+rVV10's own lattice constants. For this record DFT relaxed all but the 64 held atoms of the slab's 182 (Ga₄₉C₄H₄₁O₈₈), in a periodic cell of 11.59 by 12.21 Å at 104° (1.37 nm²) that is 27.5 Å high.", "dft": "Plane-wave PAW DFT in our DFT code, with a cutoff of 540 eV (around which the plane waves fade out), the Γ point alone, Gaussian smearing of 0.01 eV and a dipole correction. Each gas is one molecule in a box, at the same cutoff. Structures were converged on r²SCAN+rVV10's own forces, to 0.03 eV/Å unless a doubt says otherwise, by our optimiser, in which a learned potential only chooses the next point. Each energy is then a single point with a search for lower electronic states, magnetic ones included. The values in HSE06-D3(BJ), rev-vdW-DF2, RPBE and ωB97M-V are such single points on r²SCAN+rVV10's structures, and not those methods' own minima or saddles. RPBE has no dispersion term, so can put a state that dispersion binds, as it does a large adsorbed molecule, far too high.", "search": "Paths were searched with the potential PET-MAD (PET-MAD-S 1.6, learned from r²SCAN without spin), with D3(BJ) added. From 2 choices of reacting atoms it relaxed 319 poses with the bonds half made, tried to climb from 43 of them to saddles, and drove the bonds from 30 other starts, and found 21 paths, repeats included. A second learned potential made 146 further searches for saddles and relaxed 200 poses of the adsorbed gas. One of the lowest paths was then tried in DFT. A path, or another reaction altogether, may exist.", "zero_point_terms": "They are harmonic, from the vibrations of 17 atoms at and around the reacting bonds, with all the others held. Each is for r²SCAN+rVV10's own states, and needn't suit a method whose value is between others."}, "known_errors": ["This sort of step hasn't been checked against measurements. Where 17 of our saddles' energies from the gas were set against experiments, mostly for small molecules on silicon and metals, r²SCAN+rVV10 was off by 0.38 eV on average (70% of their mean size), and too low in 16. On the same structures the error was 0.30 eV (55%) in rev-vdW-DF2, 0.28 eV (51%) in RPBE.", "In 97 random steps of this kind, searched with one potential, a second search with twice the tries found a path more than 0.1 eV lower, or one with no barrier, in 16, where barriers averaged 0.9 eV. Three slower ones hadn't ended, and neither search can find a mechanism that wasn't among its routes.", "On our structures, mostly of non-metals, VASP's single points repeated 133 of r²SCAN+rVV10's barriers to 0.008 eV on average (1% of their mean size), and 159 reaction energies to 0.012 eV (1%). A finer k-mesh moved such values by under 0.01 eV on average (under 1%), and by 0.17 eV at most.", "Energies are electronic ones, extrapolated to no smearing, with no zero-point, thermal or entropy terms and no spin–orbit coupling. They hold for this slab and coverage, and the slab's size wasn't varied for this case."], "doubts": ["Ozone is partly a diradical, which one determinant describes poorly, so its barriers are less sure than the others'.", "Some of these results are doubtful; see the notes after them."], "reacting_bonds": {"where_the_product's_search_began": "with an end oxygen going to each atom", "bonds_to_form": ["Ga168–O183", "C177–O185"], "bonds_to_break": ["Ga168–C177"]}, "outcome": "No path for this step was found, so the barrier is unknown. One search ended thus: “The search hadn't ended after 540 DFT calculations.” The product is the lowest that a separate search with the potential found, relaxed by DFT.", "values": [{"quantity": "barrier", "definition": "No path was found.", "eV": null}, {"quantity": "adsorption energy, with the surface already a radical", "definition": "The energy of the adsorbed complex less that of the reactants apart. In that state the surface already has unpaired spins, so the gas isn't merely adsorbed. Only places near the reacting sites were searched.", "eV": {"r²SCAN+rVV10": -1.51, "HSE06-D3(BJ)": -1.15, "rev-vdW-DF2": -0.93, "RPBE": -0.34, "ωB97M-V": -1.26}, "agreement": "The slab's 4 methods with dispersion agree on the sign, and span 0.58 eV, or 38% of r²SCAN+rVV10's value. RPBE, without dispersion, has the same sign as r²SCAN+rVV10.", "zero_point_term_to_add_eV": {"r²SCAN+rVV10": 0.0}}, {"quantity": "reaction energy", "definition": "The energy of the surface after the step less that of the reactants apart. It's negative where the step releases energy.", "eV": {"r²SCAN+rVV10": -3.88, "HSE06-D3(BJ)": -3.6, "rev-vdW-DF2": -3.42, "RPBE": -2.41, "ωB97M-V": -4.04}, "agreement": "The slab's 4 methods with dispersion agree on the sign, and span 0.62 eV, or 16% of r²SCAN+rVV10's value. RPBE, without dispersion, has the same sign as r²SCAN+rVV10.", "zero_point_term_to_add_eV": {"r²SCAN+rVV10": 0.16}}], "states": {"about": "All of these are r²SCAN+rVV10's, unless a key names another method. An atom's number is its place in the cell, and a bonded neighbour is any atom within about 1.3 times the sum of the covalent radii, which at a saddle can be a mere contact. Energies count from the surface before the step, with any arriving gas far away. Atoms' moments are Hirshfeld's. A slab's gap and edges are those of the whole thin slab at its k-points, surface states and underside included, so they aren't the material's own. Where a molecule has no bound empty level, its LUMO is a state of its box. The dipole is the whole cell's, and is positive where its positive end is on top.", "in_order": [{"state": "the surface before the step", "is": "a minimum", "lengths_Å": {"Ga168–C177": 1.99}, "bonded_neighbours_Å": {"Ga168": "O138 1.93, O155 2.00, C170 1.97, C177 1.99", "C177": "H181 1.10, H182 1.10, C176 1.53, Ga168 1.99"}, "bader_charges_e": {"Ga168": 1.54, "C177": -0.35}, "gap_eV": {"r²SCAN+rVV10": 2.6, "HSE06-D3(BJ)": 3.53}, "band_edges_from_the_vacuum_eV": {"r²SCAN+rVV10": {"highest_filled": -5.9, "lowest_empty": -3.3}, "HSE06-D3(BJ)": {"highest_filled": -6.47, "lowest_empty": -2.94}}, "dipole_e_Å": 0.08}, {"state": "the arriving gas", "is": "a molecule of O₃", "bonded_neighbours_Å": {"O183": "O184 1.27", "O185": "O184 1.27"}, "bader_charges_e": {"O183": -0.1, "O185": -0.1}, "moments_muB": {"molecule": 0.0, "O183": 0.34, "O185": -0.34}, "homo_lumo_gap_eV": {"r²SCAN+rVV10": 2.37, "HSE06-D3(BJ)": 4.42}}, {"state": "the adsorbed complex", "is": "a minimum off the path, the lowest that was found with the gas whole, which may lie at another site", "energy_eV": -1.51, "lengths_Å": {"O185–Ga125": 1.98, "O185–H148": 1.74}, "bonded_neighbours_Å": {"Ga125": "O152 1.92, O132 1.93, O105 1.96, O185 1.98, O137 1.98, O113 2.15", "H148": "O136 0.99", "O185": "O184 1.47, Ga125 1.98"}, "bader_charges_e": {"Ga125": 2.03, "H148": 0.65, "O185": -0.64, "sum over the atoms from the gas": -0.78}, "moments_muB": {"cell": -2.0, "C170": -0.6, "O183": -0.55, "O184": -0.37}, "gap_eV": {"r²SCAN+rVV10": 1.72, "HSE06-D3(BJ)": 2.93}, "dipole_e_Å": 0.14, "other_bonds_since_the_reactants": "Ga125–O185 and O153–Ga168 formed, and Ga168–C170 parted"}, {"state": "the surface after the step", "is": "a minimum", "energy_eV": -3.88, "lengths_Å": {"Ga168–O183": 1.91, "C177–O185": 1.45, "Ga168–C177": 4.44}, "bonded_neighbours_Å": {"Ga168": "O138 1.87, O183 1.91, O155 1.96, C170 1.95", "C177": "H181 1.09, H182 1.09, O185 1.45, C176 1.51", "O183": "O184 1.43, Ga168 1.91", "O185": "C177 1.45, O184 1.47, Ga126 2.33"}, "bader_charges_e": {"Ga168": 1.7, "C177": 0.45, "O183": -0.6, "O185": -0.63, "sum over the atoms from the gas": -1.34}, "gap_eV": {"r²SCAN+rVV10": 3.01, "HSE06-D3(BJ)": 4.28}, "band_edges_from_the_vacuum_eV": {"r²SCAN+rVV10": {"highest_filled": -6.33, "lowest_empty": -3.32}, "HSE06-D3(BJ)": {"highest_filled": -7.25, "lowest_empty": -2.97}}, "dipole_e_Å": 0.04, "other_bonds_since_the_reactants": "Ga126–O185 formed"}]}, "structures": {"about": "Positions in Å of the reacting groups and the atoms that hold them, with the vacuum along +z. The slab is periodic in its plane, so two bonded atoms may be printed a cell apart. The minima and saddles are r²SCAN+rVV10's.", "the surface before the step": "Ga126 9.03 4.02 15.51; O138 8.69 5.88 15.75; O155 10.41 7.68 17.19; Ga168 8.71 6.67 17.51; C170 7.40 8.04 18.03; C176 7.77 4.19 18.73; C177 8.81 5.30 18.94; H181 9.80 4.89 19.17; H182 8.54 5.86 19.84", "the surface after the step": "Ga126 8.96 4.02 15.63; O138 8.69 5.96 15.73; O155 10.41 7.73 17.19; Ga168 8.64 6.91 17.34; C170 7.40 8.17 18.18; C176 6.62 2.41 19.27; C177 7.83 2.69 18.41; H181 8.04 1.86 17.74; H182 8.72 2.92 19.00; O183 8.84 5.47 18.57; O184 7.51 4.99 18.35; O185 7.60 3.80 17.51"}, "notes_on_the_results": {"doubts": ["In the adsorbed complex the surface's own atoms have moments of 1.0 μB in all, where they had almost none. So an electron has already passed, or a bond has opened, and any value that counts from that state isn't from the unreacted gas.", "The program warned of the electronic state or energy of the adsorbed complex (uncompensated moments)."]}, "run_times": ["search for the lowest product with the learned potential PET-MAD and D3(BJ), 2 runs (185 to 190 atoms): 657 to 984 s each on 16 vCPUs (AMD EPYC).", "first guesses at the step's saddles with the learned potential PET-MAD and D3(BJ), 3 runs (185 to 190 atoms): 494 to 871 s each on 16 vCPUs (AMD EPYC, Intel Xeon).", "relaxations with a learned potential, and not DFT, 4 runs (182 to 185 atoms): 27 to 80 s each on one shared H100.", "checks of the proposed structures with the learned potential PET-MAD and D3(BJ), 4 runs (185 to 190 atoms): 39 to 817 s each on 8 vCPUs (AMD EPYC, Intel Xeon).", "r²SCAN+rVV10 relaxation in our DFT code, with the learned potential PET-MAD choosing the steps, 17 runs (168 to 185 atoms): 39 to 2,273 s each on 16 vCPUs (AMD EPYC, Intel Xeon).", "r²SCAN+rVV10 single point in our DFT code, with a search for lower electronic states, 17 runs (168 to 185 atoms): 55 to 1,219 s each on 16 vCPUs (AMD EPYC, Intel Xeon).", "r²SCAN+rVV10 relaxation of a molecule in our DFT code, with the learned potential PET-MAD choosing the steps, 3 runs (3 to 22 atoms): 18 to 55 s each on 8 vCPUs (AMD EPYC).", "r²SCAN+rVV10 single point of a molecule in our DFT code, with a search for lower electronic states, 3 runs (3 to 22 atoms): 31 to 55 s each on 8 vCPUs (AMD EPYC).", "search for the step's paths with the learned potential PET-MAD and D3(BJ), 2 runs (185 atoms): 8,676 to 18,916 s each on 16 vCPUs (AMD EPYC).", "searches for saddles and their ends with a learned potential, and not DFT, 6 runs (185 atoms): 48 to 673 s each on one shared H100.", "turning groups about their bonds, with no energies, 2 runs: 4 to 5 s each on 4 vCPUs (AMD EPYC, Intel Xeon).", "r²SCAN+rVV10 search for saddles and their ends in our DFT code, with the learned potential PET-MAD choosing the steps, 2 runs (185 atoms): 28,081 to 40,675 s each on 16 vCPUs (AMD EPYC, Intel Xeon).", "rev-vdW-DF2 single point of a molecule in our DFT code, with a search for lower electronic states (3 atoms): 19 s on 8 vCPUs (AMD EPYC).", "RPBE single point of a molecule in our DFT code, with a search for lower electronic states (3 atoms): 10 s on 8 vCPUs (AMD EPYC).", "HSE06-D3(BJ) single point of a molecule in our DFT code, with a search for lower electronic states (3 atoms): 12 s on 8 vCPUs (AMD EPYC).", "ωB97M-V single point of a molecule in our DFT code, with a search for lower electronic states (3 atoms): 31 s on 8 vCPUs (AMD EPYC).", "rev-vdW-DF2 single point in our DFT code, with a search for lower electronic states, 4 runs (182 to 185 atoms): 77 to 441 s each on 16 vCPUs (AMD EPYC, Intel Xeon).", "RPBE single point in our DFT code, with a search for lower electronic states, 4 runs (182 to 185 atoms): 47 to 348 s each on 16 vCPUs (AMD EPYC, Intel Xeon).", "HSE06-D3(BJ) single point in our DFT code, with a search for lower electronic states (182 atoms): 23 s on one H200.", "ωB97M-V single point in our DFT code, with a search for lower electronic states, 4 runs (182 to 185 atoms): 38 to 52 s each on one H100.", "HSE06-D3(BJ) single point in our DFT code, with a search for lower electronic states, 3 runs (185 atoms): 17 to 19 s each on one H100.", "r²SCAN+rVV10 force constants by finite differences in our DFT code, 4 runs (182 to 185 atoms): 1,353 to 7,312 s each on 16 vCPUs (Intel Xeon, Intel Xeon 6975P-C).", "r²SCAN+rVV10 force constants by finite differences in our DFT code (3 atoms): 103 s on 8 vCPUs (AMD EPYC)."]}